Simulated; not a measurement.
{"formula": "Ba2US6", "space_group": "P4_2/nmc", "property": "vacancy", "of": {"defect": "Ba vacancy", "charge": 0}, "method": {"name": "r²SCAN+rVV10 supercell, relaxed in a fixed cell", "program": "dft", "known_error": "In 25 pure metals the vacancy's energy was 0.3 eV from the measured one on average and up to 1.1 eV off, and five vacancies other than O's in compounds with a gap were 0.2 to 1.1 eV too low; no alloy or metallic compound was checked, and of magnetic compounds only two oxides, whose O vacancies were 0.3 and 0.9 eV too high."}, "notes": ["It is in a ferromagnetic supercell of 72 atoms that repeats every 10.9 Å.", "In the compound the chemical potential of Ba is at most its element's, and wherever it is lower, the vacancy costs less by as much.", "This functional tends to spread holes that may really be localised, with a distortion and a deep level, and no starting structure was made to localise a single one.", "Only the neutral defect was calculated, though in a crystal with a gap a charged one may cost less.", "The values leave out spin–orbit coupling.", "The remaining notes are on the crystal's structure and ground state.", "A partly filled 5f shell has several states in r²SCAN, and a calculation can end in one that is up to 0.1 eV per atom above the lowest, with another gap and another ranking of the magnetic orders.", "The ground state's moments on uranium are the spins alone, without the orbital moments that spin–orbit coupling brings. The real moments on uranium, and their order, may be quite different, or they may vanish.", "r²SCAN puts the filled 5f levels of uranium too high and the empty ones too low, so the real gap may be much wider than r²SCAN's.", "With spin–orbit coupling a gap in r²SCAN+rVV10 is usually too narrow, so it needn't be nearer the real one than the gap without.", "r²SCAN+rVV10 can choose the wrong magnetic order, or give one to a crystal that really has none."], "caution": "Some of these results are doubtful; see the notes after them.", "structure": {"origin_choice": 2, "cell": {"a": 5.444, "c": 15.74}, "sites": [["Ba", "4c", 0.75, 0.25, 0.116], ["U", "2a", 0.75, 0.25, 0.75], ["S", "4d", 0.25, 0.25, 0.2274], ["S", "8g", 0.25, 0.559, 0.4166]], "relaxed_in": "r²SCAN+rVV10", "starting_structure": "a measured one from the Crystallography Open Database"}, "values": {"formation_energy_with_its_atom_put_in_its_element_eV": 5.5, "the_same_with_no_atom_moved_eV": 5.73, "element_as": "bcc Ba (space group Im-3m)", "change_of_net_moment_muB": -2.0}, "ground_state": {"method": "r²SCAN+rVV10", "program": "dft", "energy_above_hull_meV_per_atom": 0, "magnetic_order": "ferromagnetic", "kind_of_order_is_decided_in_this_method": false}, "notes_on_the_results": {"notes": ["A magnetic order or a slight distortion makes its Ba atoms unlike, and this is the cheapest that was calculated. The energy with no atom moved is rough, since it adds the gain by relaxing as found on the relaxation's coarser k-points. In the unrelaxed cell, electrons or holes crowd the bands, for which our own rough estimate has taken 0.31 eV off. Without such corrections, relaxing gains 0.39 eV.", "Relaxing moves the nearest atoms: 10 S by between 0.12 Å inwards and 0.24 Å outwards.", "The crystal's gap in r²SCAN+rVV10 is 0.45 eV, and the vacancy leaves 3.0 empty states in it, about 0.3 eV above the valence band, and 1.0 holes in the valence band or near it. Electrons or holes crowd the band of so small a cell, and an estimate of that, 0.15 eV, has been taken off the energy. Even so, the vacancy's energy can lie 0.5 eV from a lone one's.", "The vacancy is set against the supercell relaxed without it, which lies 0.16 eV under the undistorted crystal. A learned potential (PET-OMat) gave DFT its first guesses. It also pushed the atoms around this vacancy to look for other minima, and the lowest that it reached in that way led DFT to a higher form. Eight further starting structures for DFT had a new bond between two of the vacancy's anions. One of those gave the lowest form, though those anions moved apart again. Its lead over the other forms may include the crystal's own gain. Also relaxed: Ba from a starting structure with bonded anions, 0.02 eV higher (its largest move is Ba's 0.25 Å); Ba from its first guess, 0.04 eV higher (its largest move is Ba's 0.26 Å); another Ba from a starting structure with bonded anions, 0.09 eV higher, but 0.06 eV lower without our estimates for crowded bands (its largest move is Ba's 0.29 Å); another Ba from its first guess, 0.15 eV higher; another Ba from a pushed guess, 0.75 eV higher; Ba from a pushed guess, 0.78 eV higher.", "The supercell may have ended in another state of the 5f electrons than the perfect crystal, which would shift this energy.", "The remaining notes are on the crystal's structure and ground state.", "The magnetic order is undecided, since the lowest states are too close to rank with confidence.", "A distortion to a lower symmetry strains the crystal by up to 0.5% and shifts atoms by up to 0.02 Å, which is averaged out in the structure that is given."]}, "run_times": {"this_property": ["The learned potential PET-OMat, relaxations of a supercell with a vacancy (71 atoms, 2 defect positions): 50 s on 16 vCPUs (Intel Xeon).", "r²SCAN+rVV10 relaxation in a fixed cell, 13 runs (12 k-points, spin-polarised): from 97 s (71 atoms, 4 steps) to 26 min (71 atoms, 14 steps) on 16 vCPUs, summing to 97 min.", "r²SCAN+rVV10 single point, 19 runs (spin-polarised): from 7 s (18 atoms, 48 k-points) to 18 min (71 atoms, 12 k-points) on 16 vCPUs, summing to 78 min.", "Together these used 47 vCPU-hours.", "Its runs, timed or not, include those on the perfect crystal, but not any shared ones behind its element's energy."]}}